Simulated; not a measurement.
{"formula": "NiB4O7", "space_group": "Cmcm", "property": "surface energy and band edges", "of": {"face": "(1 1 0)", "termination": "BO, with 3 O at 0.68 Å beneath it as cut"}, "method": {"name": "r²SCAN+U (U = 2.4 eV on Ni) on a slab", "program": "dft", "known_error": "Magnets with a gap are untested, and on ten faces of other crystals ionisation energies were on average 0.8 eV too low in r²SCAN and 0.4 eV off in HSE06, and up to 1.7 and 1.1 too low. No slab in those tests had a U."}, "notes": ["The slab was started in the crystal's magnetic order, and no other was tried at the face.", "The band edges are the crystal's own, and leave out the face's states in the gap.", "The moments are sizes, for each element's outermost atoms, however deep those lie. Each is within a sphere whose radius is about 0.4 of its atom's shortest bond, so a change in that bond at the face changes the value by that alone.", "The cut breaks 6.1 B–O (1.55 Å) and 6.1 Ni–O (2.06 Å) bonds per nm², for the two new faces together.", "With a U, the d or f electrons at a face may have several states, and no other was sought.", "The slab is bare and stoichiometric. A learned potential (PET-OMat) chose its cut and starting positions, from which r²SCAN+U relaxed it, with its middle held. A reconstruction may have been missed.", "The remaining notes are on the crystal's structure and ground state.", "In our tests on oxides of divalent Mn or Ni, the gap in r²SCAN with a U was mostly too narrow, by up to 1.8 eV.", "r²SCAN+U can choose the wrong magnetic order, or give one to a crystal that really has none."], "caution": "The crystal's structure or ground state is in some doubt; see the notes after the results.", "structure": {"cell": {"a": 10.855, "b": 6.361, "c": 5.181}, "sites": [["Ni", "4c", 0, 0.2431, 0.25], ["B", "8e", 0.2017, 0, 0], ["B", "8g", 0.1159, 0.6847, 0.25], ["O", "4c", 0, 0.5675, 0.25], ["O", "8g", 0.2221, 0.5227, 0.25], ["O", "16h", 0.1266, 0.1859, 0.5229]], "relaxed_in": "r²SCAN+U (U = 2.4 eV on Ni)", "starting_structure": "a calculated one from the Materials Project", "slab": {"atoms": 144, "thickness_A": 16.5, "surface_cell": {"a": 8.15, "b": 8.15, "gamma": 79.0}}}, "values": {"surface_energy_J_per_m2": 0.65, "ionisation_energy_eV": 7.46, "electron_affinity_eV": 3.84, "gap_at_face_eV": 2.39, "empty_surface_states_below_conduction_bottom_eV": 1.23, "tensile_surface_stress_averaged_over_directions_N_per_m": 1.4, "outer_atoms_move_out_from_slab_middle_A": {"B": -0.32, "O": -0.05}, "moment_within_spheres_of_topmost_atoms_μB": {"Ni": 1.7}, "their_moment_within_spheres_in_the_crystal_μB": {"Ni": 1.71}}, "ground_state": {"method": "r²SCAN+U", "program": "dft", "energy_above_hull_meV_per_atom": 5, "magnetic_order": "antiferromagnetic"}, "notes_on_the_results": {"notes": ["A calculation of the band edges in HSE06 failed.", "The remaining notes are on the crystal's structure and ground state.", "The crystal lies 5 meV per atom above another structure of this formula, one from OQMD in space group P6_522."]}, "run_times": {"this_property": ["The learned potential PET-OMat, first guess at the structure, which DFT may not use (48 atoms): 16 s on 4 vCPUs (AMD EPYC).", "The learned potential PET-OMat, screening and relaxations of candidate slabs, 5 runs: from 10 s (at most 96 atoms) to 10 min (at most 200 atoms, 4 faces) on 16 vCPUs, summing to 23 min.", "r²SCAN+U relaxation in a fixed cell, 6 runs (4 k-points, spin-polarised, cell with vacuum): from 54 s (96 atoms, 4 steps) to 5.5 min (288 atoms, 5 steps) on 16 vCPUs (AMD EPYC), summing to 16 min.", "r²SCAN+U single point, 12 runs (spin-polarised): from 17 s (48 atoms, 45 k-points) to 6.8 min (288 atoms, 4 k-points, cell with vacuum) on 16 vCPUs (AMD EPYC), summing to 21 min.", "r²SCAN+U single point with band energies, 5 runs (spin-polarised): from 10 s (48 atoms, 18 k-points, bands at 1 k-point) to 13 min (288 atoms, 4 k-points, bands at 14 k-points, cell with vacuum) on 16 vCPUs (AMD EPYC), summing to 21 min.", "HSE06 single point with band energies (48 atoms, 18 k-points, bands at 2 k-points, spin-polarised): 77 s on 16 vCPUs (AMD EPYC).", "HSE06 single point, with its SCF unconverged, 2 runs (96 atoms, 4 k-points, spin-polarised, cell with vacuum): 18 to 30 min each on 16 vCPUs (AMD EPYC).", "HSE06 single point, with its SCF unconverged, 2 runs (192 atoms, 2 k-points, spin-polarised, cell with vacuum): 65 to 67 min each on 32 vCPUs (Intel Xeon).", "HSE06 single point (96 atoms, 4 k-points, spin-polarised, cell with vacuum): 3.7 min on 16 vCPUs (AMD EPYC).", "Together these used 106 vCPU-hours.", "These runs were for 3 cuts of its faces together."]}}